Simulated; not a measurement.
{"material": "amorphous ZrO₂", "defect": "Te in place of Zr", "method": "These results are calculated by density functional theory, in the hybrid HSE06 unless a key names another functional. The film is modelled by 6 periodic cells, with no surface, which were chosen from 12 for a low energy and a wide gap. First the learned potential PET-MAD-S 1.6 quenched them from the melt at about 70 K/ps, with springs to keep hot anions from pairing. r²SCAN then aged each by keeping whichever of over 100 local disturbances lowered it, and r²SCAN+rVV10 relaxed it to zero stress. Plain r²SCAN then relaxed its atoms once more. Each site is a random Zr atom of a cell. The film only relaxes about the defect, and isn't melted or annealed with it, so an impurity that was there during growth may be bonded otherwise. Our plane-wave PAW DFT code relaxed each charge at fixed volume and spin, first in r²SCAN (500 eV) from distorted starts and from the neighbouring charges' structures, and then in HSE06 (450 eV) from the best of those, at Γ. Spin–orbit coupling and zero-point motion are left out. Charged cells have Kumagai and Oba's correction, and vertical levels that of Gake et al., both in our own code, with the film's dielectric constants from perturbation theory in r²SCAN, at Γ in one to three of its cells.", "known_error": "In our tests, mostly on vacancies, H and main-group guests in oxides and nitrides, a site's thermodynamic level in HSE06 moved by 0.05 eV in VASP at the same structures (root mean square), by 0.2 in a cell four times as large, and by 0.2 with 60% more starts, which moved a mean of six sites by 0.1. Most hardly moved, and a few by 1 eV or more. Those starts moved HSE06's vertical levels by 0.4 eV, and formation energies in both HSE06 and r²SCAN by 0.2, apart from two sites in Si₃N₄. Where we compared them, HSE06's gaps of such cells lay from about 1.5 eV under measured ones (SiO₂ and AlN) to about 1 over (Nb₂O₅), so whether a level near an edge is in a real film's gap isn't settled.", "check_against_measurements": "In HSE06, eleven vertical levels in amorphous oxides were 0.9 eV from measured absorption, photoemission and detrapping energies (root mean square), which misses our bar of 0.6, though an absorption also has the attraction that these leave out. The error in a change was 1.2 eV, against 2.1 for predicting none. HSE06's thermodynamic levels in two silicate glasses failed against redox potentials in melts: under 80% of pairs were in order, and changes were worse than predicting none. A melt compensates each charge and these cells don't, and the errors follow the defect's charge, by about 1 eV for each unit.", "definitions": "A level is the Fermi level at which two relaxed charges are equal in energy, whatever barrier lies between them. A vertical level keeps the atoms of its first charge, and has no attraction between electron and hole. Each method's edges are its own highest filled and lowest empty levels of the same cell with nothing added. They can be tail states, and they and the film's own traps can lie on the miscoordinated atoms that a fast quench leaves. U is the level at which a charge gains an electron less that at which it loses one. It is given only at sites where every carrier is on or beside the defect, and the spin on the Te changes in both steps with no bond between anions made or broken, so its mean needn't be the difference of the mean levels. A carrier counts as spread if under about half of it lies in a sphere of 15 atoms' volume. So small a cell can't hold a shallow, hydrogen-like state. A state with no unpaired electron is spin-restricted. Each method has its own state of each charge, which is the lowest that it found, except that one with a spread carrier has to be 0.7 eV lower to count, and one with a carrier trapped elsewhere 0.5 eV. Charges that weren't tried can be lower, as the film itself can trap further carriers. A bond is any contact within 0.45 Å of the covalent radii's sum that no third atom bridges at over 80°. Formation energies have the Fermi level at the method's own valence edge, and exchange atoms with trigonal Te and ω-Zr. They leave out what the glass itself gained, where undoing the defect shows a gain. If the Te held all the change, its formal valence would be the charge plus 4.", "charges_tried": ["+2", "+1", "0", "−1"], "sites": 6, "levels": [{"charges": "+2/+1", "above_valence_edge_in_hse06_ev": {"mean": 2.68, "standard_deviation": 0.35, "sites": 6}, "below_conduction_edge_in_hse06_ev": {"mean": 2.53, "standard_deviation": 0.38, "sites": 6}, "above_valence_edge_by_site_in_hse06_ev": [2.91, 3.03, 2.52, 2.92, 2.09, 2.62], "above_valence_edge_in_r2scan_ev": {"mean": 1.81, "standard_deviation": 0.33, "sites": 6}}, {"charges": "+1/0", "above_valence_edge_in_hse06_ev": {"mean": 1.68, "standard_deviation": 0.18, "sites": 6}, "below_conduction_edge_in_hse06_ev": {"mean": 3.53, "standard_deviation": 0.19, "sites": 6}, "above_valence_edge_by_site_in_hse06_ev": [1.83, 1.84, 1.73, 1.6, 1.35, 1.71], "above_valence_edge_in_r2scan_ev": {"mean": 1.0, "standard_deviation": 0.18, "sites": 6}}, {"charges": "0/−1", "above_valence_edge_in_hse06_ev": {"mean": 4.41, "standard_deviation": 0.3, "sites": 6}, "below_conduction_edge_in_hse06_ev": {"mean": 0.8, "standard_deviation": 0.3, "sites": 6}, "above_valence_edge_by_site_in_hse06_ev": [3.96, 4.91, 4.33, 4.37, 4.38, 4.5], "above_valence_edge_in_r2scan_ev": {"mean": 3.57, "standard_deviation": 0.28, "sites": 6}}, {"charges": "+2/0", "above_valence_edge_in_hse06_ev": {"mean": 2.18, "standard_deviation": 0.25, "sites": 6}, "below_conduction_edge_in_hse06_ev": {"mean": 3.03, "standard_deviation": 0.28, "sites": 6}, "above_valence_edge_by_site_in_hse06_ev": [2.37, 2.43, 2.12, 2.26, 1.72, 2.17], "above_valence_edge_in_r2scan_ev": {"mean": 1.41, "standard_deviation": 0.24, "sites": 6}}], "vertical_levels": [{"from_charge": "+2", "to_charge": "+1", "above_valence_edge_in_hse06_ev": {"mean": 4.44, "standard_deviation": 0.23, "sites": 6}, "below_conduction_edge_in_hse06_ev": {"mean": 0.77, "standard_deviation": 0.22, "sites": 6}, "above_valence_edge_by_site_in_hse06_ev": [4.44, 4.83, 4.27, 4.44, 4.15, 4.52]}, {"from_charge": "+1", "to_charge": "+2", "above_valence_edge_in_hse06_ev": {"mean": 0.91, "standard_deviation": 0.25, "sites": 6}, "below_conduction_edge_in_hse06_ev": {"mean": 4.3, "standard_deviation": 0.28, "sites": 6}, "above_valence_edge_by_site_in_hse06_ev": [1.21, 1.0, 0.95, 0.98, 0.48, 0.82]}, {"from_charge": "+1", "to_charge": "0", "above_valence_edge_in_hse06_ev": {"mean": 3.04, "standard_deviation": 0.21, "sites": 6}, "below_conduction_edge_in_hse06_ev": {"mean": 2.17, "standard_deviation": 0.2, "sites": 6}, "above_valence_edge_by_site_in_hse06_ev": [3.28, 3.19, 2.81, 3.02, 2.78, 3.17]}, {"from_charge": "0", "to_charge": "+1", "above_valence_edge_in_hse06_ev": {"mean": 0.46, "standard_deviation": 0.2, "sites": 6}, "below_conduction_edge_in_hse06_ev": {"mean": 4.75, "standard_deviation": 0.24, "sites": 6}, "above_valence_edge_by_site_in_hse06_ev": [0.26, 0.66, 0.73, 0.38, 0.25, 0.46]}, {"from_charge": "−1", "to_charge": "0", "above_valence_edge_in_hse06_ev": {"mean": 2.38, "standard_deviation": 0.31, "sites": 6}, "below_conduction_edge_in_hse06_ev": {"mean": 2.83, "standard_deviation": 0.36, "sites": 6}, "above_valence_edge_by_site_in_hse06_ev": [1.77, 2.57, 2.55, 2.5, 2.38, 2.52]}], "u_by_charge_in_hse06_ev": {"+1": {"mean": -1.0, "standard_deviation": 0.23, "sites": 6}, "0": {"mean": 2.73, "standard_deviation": 0.34, "sites": 6}}, "states_in_hse06": [{"charge": "+2", "sites_where_it_is_the_lowest_of_the_charges_tried_somewhere_in_the_gap": 6, "sites_by_unpaired_electrons": {"0": 6}, "bonds_of_the_added_Te": {"O": {"mean_number": 6.2, "mean_length_angstrom": 1.96}}, "formation_energy_in_r2scan_ev": {"mean": 5.56, "standard_deviation": 0.53, "sites": 6}}, {"charge": "+1", "sites_by_where_its_carriers_lie": {"on or beside the defect": 6}, "sites_where_it_is_the_lowest_of_the_charges_tried_somewhere_in_the_gap": 0, "sites_by_unpaired_electrons": {"1": 6}, "sites_by_element_with_most_spin": {"Te": 5, "O": 1}, "spin_on_the_added_Te_where_the_state_has_unpaired_electrons": {"mean": 0.25, "standard_deviation": 0.02, "sites": 6}, "bonds_of_the_added_Te": {"O": {"mean_number": 5.8, "mean_length_angstrom": 2.06}}, "formation_energy_in_r2scan_ev": {"mean": 7.37, "standard_deviation": 0.32, "sites": 6}}, {"charge": "0", "sites_by_where_its_carriers_lie": {"on or beside the defect": 6}, "sites_where_it_is_the_lowest_of_the_charges_tried_somewhere_in_the_gap": 6, "sites_by_unpaired_electrons": {"0": 6}, "bonds_of_the_added_Te": {"O": {"mean_number": 4.7, "mean_length_angstrom": 2.08}}, "formation_energy_in_r2scan_ev": {"mean": 8.37, "standard_deviation": 0.37, "sites": 6}}, {"charge": "−1", "sites_by_where_its_carriers_lie": {"on or beside the defect": 6}, "sites_where_it_is_the_lowest_of_the_charges_tried_somewhere_in_the_gap": 6, "sites_by_unpaired_electrons": {"1": 6}, "sites_by_element_with_most_spin": {"Te": 6}, "spin_on_the_added_Te_where_the_state_has_unpaired_electrons": {"mean": 0.56, "standard_deviation": 0.02, "sites": 6}, "bonds_of_the_added_Te": {"O": {"mean_number": 3.3, "mean_length_angstrom": 2.12}}, "formation_energy_in_r2scan_ev": {"mean": 11.94, "standard_deviation": 0.38, "sites": 6}}], "film": {"cells": 6, "atoms_in_a_cell": {"O": 72, "Zr": 36}, "atoms_of_all_its_cells_by_number_of_bonds_in_r2scan": {"O": {"2": 12, "3": 262, "4": 156, "5": 2}, "Zr": {"5": 6, "6": 79, "7": 109, "8": 21, "9": 1}}, "density_in_r2scan_rvv10_g_per_cm3": 5.51, "static_dielectric_constant_in_r2scan": 21.55, "electronic_dielectric_constant_in_r2scan": 4.72, "gap_in_hse06_ev": 5.21, "gap_in_r2scan_ev": 4.05, "cells_found_to_trap_one_hole_stably_with_nothing_added_in_hse06": "6 of 6", "level_of_that_hole_above_valence_edge_in_hse06_ev": {"mean": 0.97, "standard_deviation": 0.06, "sites": 6}, "cells_found_to_trap_one_electron_stably_with_nothing_added_in_hse06": "6 of 6", "level_of_that_electron_above_valence_edge_in_hse06_ev": {"mean": 4.61, "standard_deviation": 0.12, "sites": 6}}, "run_times": ["a batch of r²SCAN relaxations in our DFT code, 101 runs (108 atoms): 10 to 1,141 s each on 16 vCPUs (AMD EPYC, Intel Xeon).", "a batch of HSE06 relaxations in our DFT code, 40 runs (108 atoms): 42 to 356 s each on 16 vCPUs (AMD EPYC).", "a batch of HSE06 single points in our DFT code, 6 runs (108 atoms): 237 to 291 s each on 16 vCPUs (AMD EPYC)."]}